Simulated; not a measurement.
{"formula": "PbTcO3", "space_group": "Fd-3m", "property": "orbital make-up of the electronic states", "method": {"name": "r²SCAN, with Löwdin's projections of the states", "program": "our DFT code", "known_error": "In our tests on 61 crystals, our DFT code and VASP agreed within 0.05 eV on a centre and 1 point on a share nine times in ten, but another choice of orbitals often changes a share by 10 to 60% of itself, and typically moves a centre by 0.1 eV, or by 0.3 for an early metal's d and 0.7 for a metal's p."}, "notes": ["Our DFT code projects the states on free atoms' orbitals, made orthogonal by Löwdin's method, and our own script averages over energy, so counts and shares are approximate.", "A shell's centre is the mean energy of the middle 80% of its filled states, over all its element's atoms, and its marks are the means around their 10% and 90% points. Its count includes its share of the bonds, so a formally empty shell has one too.", "What a shell has below the lowest energy that is counted, as in the 2s bands of N, O and F, is left out, so its count can be short.", "Energies are from the Fermi level, and states are counted down to −12 eV, or −17 for Pb 6s. A shell may have gaps between its marks, so its centre is a mean and needn't be a level. Weight in a distant band can pull a mark far out, and the centre too.", "Densities of states are of both spins, and are converged to about 5%, except beside narrow peaks and in dips. Those at the Fermi level are averaged over about 0.1 eV, so beside a steep edge they take in its tail.", "The rest of the states lies in shells that aren't named, such as most elements' outer s, or in no orbital, as between the atoms. Most metals' empty p shells aren't projected on, so their neighbours' counts and shares take in part of that weight.", "These states are calculated without spin–orbit coupling, which would split Pb 6p.", "The remaining notes are on the crystal's structure and ground state.", "A real form can lie above another if it is made at high pressure or temperature. DFT can also misrank two forms, as r²SCAN puts rutile above anatase, and hcp Co above bcc.", "Without a U, r²SCAN can turn an insulating oxide or halide with moments into a metal.", "r²SCAN can give a metal moments that are too large, or that the real one lacks, and can choose the wrong order."], "values": {"filled_shells": {"Pb 6s": {"electrons_per_atom": 1.8, "centre_eV": -7.48, "lower_mark_eV": -9.4, "upper_mark_eV": -2.8}, "Pb 6p": {"electrons_per_atom": 1.2, "centre_eV": -3.6, "lower_mark_eV": -7.9, "upper_mark_eV": -0.6}, "Tc 4d": {"electrons_per_atom": 4.6, "centre_eV": -4.32, "lower_mark_eV": -7.5, "upper_mark_eV": -0.8}, "O 2p": {"electrons_per_atom": 4.9, "centre_eV": -4.48, "lower_mark_eV": -7.3, "upper_mark_eV": -2.2}}, "states_at_the_fermi_level_per_eV_per_atom": 0.2, "mean_states_per_eV_per_atom_in_ranges_from_the_fermi_level": {"−1.5 to 0 eV": 0.36, "−0.3 to 0 eV": 0.24, "0 to 0.3 eV": 0.18, "0 to 1.5 eV": 0.34}, "shares_at_the_fermi_level_percent": {"Tc 4d": 47, "O 2p": 41, "Pb 6p": 5, "Pb 6s": 4, "the rest": 3}, "states_at_the_fermi_level_per_eV_per_atom_of_its_element": {"Pb 6s": 0.037, "Pb 6p": 0.051, "Tc 4d": 0.48, "O 2p": 0.14}}, "structure": {"origin_choice": 2, "cell": {"a": 10.37}, "sites": [["Pb", "16c", 0, 0, 0], ["Tc", "16d", 0.5, 0.5, 0.5], ["O", "48f", 0.4291, 0.125, 0.125]], "relaxed_in": "r²SCAN", "starting_structure": "a calculated one from the Materials Project"}, "ground_state": {"method": "r²SCAN", "program": "our DFT code", "energy_above_hull_meV_per_atom": 35, "magnetic_order": "ferromagnetic"}, "notes_on_the_results": {"notes": ["Within 1.5 eV of the Fermi level the density of states, per eV and atom and averaged over about 0.1 eV, is highest (0.69) at −1.40 eV. It stays above half of that from −1.53 to −1.07 eV, which reaches beyond those 1.5 eV. Within 1.5 eV of the Fermi level it is lowest (0.17) at +0.10 eV.", "The remaining notes are on the crystal's structure and ground state.", "Another structure of this formula, one from our own calculations in space group Imma, lies 23 meV per atom below the crystal."]}, "run_times": {"this_property": ["Our DFT code, r²SCAN single point with density of states (20 atoms, 6×6×6 k-mesh, 11×11×11 k-mesh for the density of states, spin-polarised): 33 s on 16 vCPUs (AMD EPYC)."]}}